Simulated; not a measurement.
{"formula": "Ba4GeSI2", "space_group": "P2/m", "property": "relaxed structure and formation energy", "method": {"name": "r²SCAN+rVV10", "program": "our DFT code"}, "notes": ["A learned potential took the relaxation's first steps, and DFT finished it. No distortion of lower symmetry was looked for, except any that an order of spins or orbitals brings, so the crystal may be unstable against one.", "The values with spin–orbit coupling rest on a further run, with no atom moved. All the others leave it out.", "The hull is built from a list of measured and predicted phases of these elements, in the same method. Most of those were relaxed by a learned potential and then loosely by DFT, which in a few left the potential's cell as it was.", "A label such as Ba1 counts that element's sites, in the structure's order.", "Our list of phases has no other structure of this formula, so none was compared."], "caution": "Some of these results are doubtful; see the notes after them.", "values": {"formation_energy_eV_per_atom": -1.678, "energy_above_hull_meV_per_atom": 15, "cohesive_energy_eV_per_atom": 4.05, "band_gap_eV": 0.0, "states_at_fermi_level_per_eV_per_atom": 0.06, "unenhanced_sommerfeld_coefficient_mJ_per_K2_per_mol_of_atoms": 0.15, "density_g_per_cm3": 4.67, "volume_Å3_per_atom": 40.39, "magnetic_order": "none", "formation_energy_with_spin_orbit_eV_per_atom": -1.672, "band_gap_with_spin_orbit_eV": 0.0, "states_at_fermi_level_with_spin_orbit_per_eV_per_atom": 0.06, "dimensions_of_bonding": 3, "is_polar": false, "nearest_neighbours_Å": {"Ba–Ge": 3.18, "Ba–S": 3.22, "Ba–I": 3.65}, "neighbours": {"Ba1": "1 Ge at 3.18 Å, 2 S at 3.22 Å and 3 I (2 at 3.68 and 1 at 3.70 Å)", "Ba2": "1 S at 3.24 Å, 2 Ge at 3.24 Å and 3 I at 3.65 Å [BaSI₃, all to one side, with angles of 81, 82, 92 and 171°]", "Ge": "6 Ba (2 at 3.18 and 4 at 3.24 Å) [octahedron, angles 84 to 96°]", "S": "6 Ba (4 at 3.22 and 2 at 3.24 Å)", "I1": "6 Ba (2 at 3.65 and 4 at 3.68 Å)", "I2": "6 Ba (4 at 3.65 and 2 at 3.70 Å)"}, "lowest_mixture_of_other_formulas": [{"formula": "Ba3GeI2", "space_group": "Fddd", "share_of_atoms": 0.75, "formation_energy_eV_per_atom": -1.441, "structure_is_from": "the Materials Project"}, {"formula": "BaS", "space_group": "Fm-3m", "share_of_atoms": 0.25, "formation_energy_eV_per_atom": -2.448, "structure_is_from": "the Materials Project"}], "energy_above_that_mixture_meV_per_atom": 15}, "structure": {"cell": {"a": 8.149, "b": 4.8, "c": 8.726, "beta": 108.78}, "sites": [["Ba", "2m", 0.2633, 0, 0.7982], ["Ba", "2n", 0.2356, 0.5, 0.2085], ["Ge", "1a", 0, 0, 0], ["S", "1e", 0.5, 0.5, 0], ["I", "1f", 0, 0.5, 0.5], ["I", "1g", 0.5, 0, 0.5]], "relaxed_in": "r²SCAN+rVV10", "before_relaxation": {"source": "a calculated one from the Alexandria database", "space_group": "P2/m", "cell": {"a": 8.279, "b": 4.838, "c": 8.883, "beta": 108.54}, "sites": [["Ba", "2m", 0.2633, 0, 0.8008], ["Ba", "2n", 0.2348, 0.5, 0.2073], ["Ge", "1a", 0, 0, 0], ["S", "1e", 0.5, 0.5, 0], ["I", "1f", 0, 0.5, 0.5], ["I", "1g", 0.5, 0, 0.5]]}}, "repeats": [{"of": "relaxation and ground state", "report": ["VASP relaxed Ba₄GeSI₂ again in r²SCAN+rVV10, from our DFT code's structure but with its own starting spins, with VASP's own PAW files and energies of the elements. Our DFT code's values are in brackets.", "It has space group P2/m, with a = 8.154 Å (8.149 Å), b = 4.803 Å (4.800 Å), c = 8.734 Å (8.726 Å), β = 108.78° (108.78°), and no atom shifted by more than 0.002 Å within the cell.", "Formation energy: −1.676 eV per atom (−1.678).", "Volume: 40.48 Å³ per atom (40.39).", "Gap: 0.00 eV (0.00)."], "run_times": {"this_calculation": ["The learned potential PET-OMat, finite-difference Hessian to precondition DFT's relaxation, 2 runs (8 atoms): 7 to 9 s each on 4 vCPUs (AMD EPYC)."]}}], "notes_on_the_results": {"notes": ["The states at the Fermi level are averaged over about 0.1 eV. Its bands overlap so little that this average may be what gives it most of them, so they and the Sommerfeld coefficient are only rough.", "Through its 2 S and 3 I, Ba1 shares edges with 8 Ba, and corners with 9 Ba (Ba–S/I–Ba 80 to 180°). Through its 1 S and 3 I, Ba2 shares edges with 5 Ba, and corners with 10 Ba (Ba–S/I–Ba 80 to 180°). That count leaves out Ge.", "The formation energy is relative to bcc Ba, diamond Ge, orthorhombic S₈ and solid I₂.", "No moments survive from a start with parallel spins.", "Any gap is under 0.05 eV, as the valence and conduction bands touch or nearly do. They are at most 0.03 eV apart.", "With spin–orbit coupling any gap is at most 0.03 eV.", "Its bands, in r²SCAN+rVV10, touch or overlap only slightly, and that functional can close a real gap."], "on_the_method": {"known_error": "On compounds with a large volume per atom in our tests, it missed measured formation enthalpies by 0.06 eV per atom and volumes by 1.7% on average. Its competing phases and elements may have used any of our builds. Put on one zero, their energies agreed within 0.13 meV per atom in nine of ten, but about one magnetic run in fifty ended in another state."}}, "run_times": {"relaxation_and_ground_state": ["The learned potential PET-MAD, first guess at the structure, which DFT may not use (8 atoms): 7 s on 4 vCPUs (AMD EPYC).", "Our DFT code, r²SCAN+rVV10 single point, 2 runs (8 atoms): 10 s (96 k-points, light settings) and 19 s (32 k-points, spin-polarised) on 4 vCPUs (Intel Xeon).", "Our DFT code, r²SCAN+rVV10 single point (8 atoms, 96 k-points, spin-polarised, light settings): 7 s on 16 vCPUs (Intel Xeon).", "Our DFT code, r²SCAN+rVV10 relaxation, 2 runs (8 atoms): 13 s (120 k-points, 6 steps) and 26 s (280 k-points, 4 steps) on 16 vCPUs (Intel Xeon).", "Our DFT code, r²SCAN+rVV10 single point with band energies, 2 runs (8 atoms, 140 k-points): 9 s (bands at 32 k-points) and 15 s (bands at 216 k-points) on 16 vCPUs (Intel Xeon).", "Our DFT code, r²SCAN+rVV10 single point with density of states (8 atoms, 54 k-points, 432-point k-mesh for the density of states): 12 s on 16 vCPUs (Intel Xeon).", "Our DFT code, r²SCAN+rVV10+SOC single point with density of states (8 atoms, 54 k-points, 432-point k-mesh for the density of states): 3.0 min on 16 vCPUs (Intel Xeon).", "Our DFT code, r²SCAN+rVV10+SOC single point with band energies (8 atoms, 54 k-points, bands at 11 k-points): 17 s on 16 vCPUs (Intel Xeon).", "Together these used 77 vCPU-minutes."]}}